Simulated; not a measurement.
{"formula": "Sc6FeCo", "space_group": "I4/mmm", "property": "magnetocrystalline anisotropy and orbital moments", "method": {"name": "r²SCAN with spin–orbit coupling, in the projected form, by second variation, summed by tetrahedra", "program": "dft", "known_error": "On 20 ferromagnetic metals in our tests, given their measured structures and orders, it had the measured easy direction for 16 and the anisotropy constant within a factor of two for 10, but another order can reverse its sign. r²SCAN has no unique form for spins that can tilt. On 60 random magnets with small cells, in the DFT code but with smearing, older PAW data and coarser k-meshes, the spin–orbit part in its multicollinear form, which we trust less, differed from the projected form's by a median of 21%, and had the other sign for 6. In the projected form, second variation came within 10% of self-consistent runs for 56 of the 58 of those that had both."}, "notes": ["The anisotropy field is 2K/M, the magnetic hardness is √(K/μ₀M²), and the bound on the energy product is for a coercivity as large as that field.", "The anisotropy is for 0 K, and includes the dipolar energy. We haven't tested the orbital moments against measurements.", "An element's sites are numbered as they come in the structure.", "The remaining notes are on the crystal's structure and ground state.", "r²SCAN puts the magnetic metals Cr, Fe and Co too low in energy beside many of their compounds, so one that has been made can seem unstable, most of all where that element is among its competing phases.", "r²SCAN can give a metal moments that are too large, or that the real one lacks, and can choose the wrong order."], "structure": {"cell": {"a": 4.57, "c": 15.751}, "sites": [["Sc", "4e", 0, 0, 0.2483], ["Sc", "8g", 0, 0.5, 0.0943], ["Fe", "2a", 0, 0, 0], ["Co", "2b", 0, 0, 0.5]], "relaxed_in": "r²SCAN", "starting_structure": "a calculated one from the Alexandria database"}, "values": {"anisotropy_constant_MJ_per_m3": 0.041, "anisotropy_energy_meV_per_magnetic_atom": 0.021, "easy_axis": "c", "direction_is_clear_of_the_k_point_error": true, "anisotropy_field_T": 0.48, "magnetic_hardness_parameter": 1.04, "bound_on_the_energy_product_kJ_per_m3": 10, "spin_magnetisation_T": 0.22, "orbital_moments_μB": {"spins along c": {"Sc1": -0.005, "Sc2": -0.006, "Fe": 0.028, "Co": 0.048}, "spins along a": {"Sc1": -0.005, "Sc2": -0.003, "Fe": 0.029, "Co": 0.049}}}, "ground_state": {"method": "r²SCAN", "program": "dft", "energy_above_hull_meV_per_atom": 69, "magnetic_order": "ferromagnetic"}, "notes_on_the_results": {"notes": ["Spin–orbit coupling is added to the collinear state by second variation. In r²SCAN the spin moments within atomic spheres are Sc1 0.54, Sc2 −0.18, Fe 1.64, Co 1.36 μB. The magnetic atoms are taken to be those of Fe and Co.", "The easy axis is c. Spins at right angles to it, along a, cost 0.0212 meV per magnetic atom more, so K = 0.041 MJ/m³, to within about 0.007 from the k-points and how they are summed.", "In meV per magnetic atom, the energy along a less that along c is made of +0.0339 from spin–orbit coupling in second variation with smearing, −0.0077 from removing the smearing and −0.0050 from the dipolar fields between the atoms (without a sample's shape). Half the change in each element's spin–orbit energy is Sc +0.0145, Fe +0.0274, Co −0.0093. That splits what two elements cause together equally between them, and would add up to the first part if second order were exact.", "Orbital moments are means over a site's atoms, projected on orthogonalised (Löwdin) atomic orbitals, in second variation, and positive where parallel to the atom's spin.", "The dipolar part is summed over the spin density of the run without spin–orbit coupling. It leaves out each atom's field on itself, taking an atom to be all the points that lie nearest to it. With touching spheres as the atoms, it would be −0.0068 meV per magnetic atom, in place of −0.0050.", "In its projected form, r²SCAN sees the spin density only along the direction that is being tested, so a tilt of the spins away from that direction has no exchange field.", "The finest k-mesh has 1,944 points. The directions' energies are summed on it by tetrahedra, which have no smearing but converge more slowly with the k-mesh. The density, the spin and orbital moments and the elements' shares have a Gaussian smearing of 0.1 eV. The PAW data and the cutoff, of 561 eV, are the defaults of the DFT code."]}, "run_times": {"this_property": ["r²SCAN single point (8 atoms, 243 k-points, spin-polarised): 30 s on 4 vCPUs (Intel Xeon).", "NumPy and SciPy, dipolar sum over the spin density: 11 s on 4 vCPUs (Intel Xeon).", "r²SCAN single point with force-theorem magnetic anisotropy, continued from the converged state (8 atoms, 243 k-points, 1,944-point k-mesh for the non-self-consistent bands, spin-polarised): 3.0 min on 4 vCPUs (Intel Xeon).", "Together these used 15 vCPU-minutes."]}}